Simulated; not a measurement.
{"formula": "Pd5Au6Bi", "space_group": "Immm", "property": "optical response and colour of a metal", "method": {"name": "r²SCAN", "program": "dft", "known_error": "In our tests on 21 metals, its reflectance near 633 nm missed the measured one by 4 percentage points in the median, but by 19 to 28 in copper, TiN and AuAl₂, and in an earlier test by 38 in VN."}, "notes": ["The spectrum is that of independent particles, without local fields or spin–orbit coupling. The free electrons' damping isn't calculated, but taken as 0.1 eV. The transitions between bands are smeared by 0.1 eV, and their lifetimes, which would smooth peaks and dips, are left out.", "A reflectance is a flat surface's at normal incidence, and the colour is that of its mirror reflection in daylight. They and ε are means over polarisations. The film is free-standing and has that mean ε, and the sunlight is AM1.5G. The sphere is far smaller than the wavelength, and a value for a range is a mean over photon energy.", "r²SCAN puts the filled d bands of Au too high, so any transitions from them begin too low, in a true metal by some tenths of an eV.", "The lowest plasmon is taken as the first energy at which ε₁ rises through zero with an ε₂ under 2, or under 5 if that zero is sharp."], "values": {"unscreened_plasma_energy_of_free_electrons_eV": 3.89, "polarisation_of_plasmon_and_onset": "none, as they are those of the mean ε", "lowest_plasmon_eV": null, "interband_onset_eV": null, "reflectance_percent": {"450 nm": 53, "550 nm": 60, "633 nm": 64, "650 nm": 65}, "permittivity_at_633_nm": {"ε1": -9.2, "ε2": 17}, "interband_ε2": {"0.5 eV": 150, "0.75 eV": 71, "1 eV": 48, "1.25 eV": 36, "1.5 eV": 27, "2 eV": 16, "3 eV": 10, "5 eV": 6.1}, "plasmonic_quality_−ε1/ε2_at_633_nm": 0.55, "colour_CIELAB": {"L*": 82, "a*": 1, "b*": 6, "C*": 6}, "sunlight_absorbed_by_an_opaque_piece_percent": 33, "daylight_through_a_10_nm_film_percent": 28, "width_of_hyperbolic_range_eV": 0.0, "absorption_of_a_small_sphere_in_water_um2_per_um3": {"400 to 700 nm": 20, "700 to 1350 nm": 4.0}, "mean_interband_ε2_from_800_to_2500_nm": 58}, "structure": {"cell": {"a": 4.174, "b": 8.155, "c": 12.086}, "sites": [["Pd", "2a", 0, 0, 0], ["Pd", "4i", 0, 0, 0.3446], ["Pd", "4j", 0.5, 0, 0.1769], ["Au", "4h", 0, 0.2773, 0.5], ["Au", "8l", 0, 0.234, 0.1711], ["Bi", "2d", 0.5, 0, 0.5]], "relaxed_in": "r²SCAN", "starting_structure": "a calculated one from the Alexandria database"}, "ground_state": {"method": "r²SCAN", "program": "dft", "energy_above_hull_meV_per_atom": 46, "magnetic_order": "none"}, "notes_on_the_results": {"notes": ["The free electrons' plasma energy is 3.89 eV (3.9 along a, 4.0 along b and 3.9 along c). The mean ε₁ first rises through zero at 8.72 eV, but with an ε₂ of 2.8 that is too damped to count as a plasmon. With such a loss a zero counts only if its width is under a fifth of its energy, and this one's width is 7.66 eV. The mean ε has no plasmon up to 24 eV.", "The mean ε₂ of the transitions between bands is already over 1 at 0.3 eV, the lowest energy that is looked at, so no onset is given.", "At 633 nm, depending on the polarisation, it reflects 64% along a, 61% along b and 66% along c, a contrast of 5 points.", "The absorption of a small sphere of it in water has no strong, clear peak between 0.5 and 5 eV, but rises to 73 μm² per μm³ by 5 eV. The sphere's plasmon needs ε₁ near −3.5 and a small ε₂."]}, "run_times": {"this_property": ["r²SCAN single point with independent-particle optics (12 atoms, 288 k-points, 72-point k-mesh for the optics, 197 bands, k·p interpolation between the k-points): 1.7 min on 4 vCPUs (AMD EPYC)."]}}